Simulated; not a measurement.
{"material": "amorphous Dy₁O₀.₉₁N₀.₃₉ on GaN", "family": "amorphous insulators on GaN and silicon carbide", "design": {"channel": "GaN", "host": "Dy", "guest": null, "share": 0.3, "nitrogen": 0.3}, "what": "one cell of amorphous Dy₁O₀.₉₁N₀.₃₉", "formula": "Dy43N17O39", "method": "Quenched from the melt with the learned potential PET-MAD, which also gave the vibrations, and relaxed with its cell in r²SCAN (our DFT code). The gap with vibrations is from one snapshot, so its difference from the gap at rest is noisy. A gap is at Γ. It passes over one filled level for every 20 anions, and up to as many empty ones that are spread over fewer than ten atoms. The optical permittivity is from r²SCAN in VASP.", "check_against_measurements": {"summary": "Barriers for holes were compared with 18 photoemission values from three groups, mostly of simple oxides on GaN. A change of insulator within one group's values was 0.63 eV off, against 1.03 eV for predicting no change, but among the metal oxides alone it was hardly better than predicting no change. Barriers for electrons failed the same check (1.6 eV off, no better than no change), and oxynitrides, the interface's own dipole and the other properties are unchecked.", "properties": {"barrier for holes": {"bar": "missed, with an error in a change of 0.63 eV, where 0.5 was allowed and predicting no change gives 1.03", "least_change_taken_as_resolved": "0.65 eV"}}, "failed": {"barrier for electrons": "an error in a change of 1.63 eV, against a bar of 0.50 and 1.60 for predicting no change"}}, "known_limit": "Against 12 measured cases on GaN and SiC, ten of this method's conduction edges were within about 0.8 eV, as often high as low. MgO's was about 3 eV too low, and that of an oxide of Al and Ti 1.5 eV too high. So a change in the barrier for electrons between insulators was no better than predicting none. Where our DFT code holds a lanthanide's 4f shell in the core, it uses pslibrary's PAW files with an added f projector. That projector was set by agreement with VASP, so a repeat in VASP isn't wholly independent.", "caveats": ["The learned potential treated Dy as Y. DFT has Dy with its 4f shell in the core, so the edges leave out any 4f levels.", "By our own rule, a cell is partly crystallised if its cations' strongest Bragg peak is over half a perfect crystal's. Glassy ones have 0.15 to 0.4 of it, and some lie between.", "The hybrid's gaps of these glasses can miss those of real films by about 2 eV either way. Silica's is 9.9 eV against a measured 8.9 (Afanas'ev and Stesmans, 2000), and MgO's barriers on GaN are 2.3 eV for holes and 0.1 for electrons, against a measured 1.2 and 2.8 (Supardan and colleagues, 2019)."], "quench_ps": 13.8, "partly_crystallised": true, "density_g_cm3": 8.264, "optical_permittivity_zz": 4.724, "gap_ev": {"r2scan": 2.241, "hse06": 2.946, "dielectric_dependent_pbe0": 3.385, "dielectric_dependent_pbe0_with_vibrations": 3.11}, "cations": {"Dy": {"anions_around": 5.581, "median_bond_angstrom": 2.297}}, "largest_force_left_ev_angstrom": 0.035, "structure_from_learned_potential": {"lattice_angstrom": [[11.685, 0.0, 0.0], [0.0, 11.685, 0.0], [0.0, 0.0, 11.685]], "sites_fractional": [["Dy", 0.9858, 0.2656, 0.6217], ["Dy", 0.5125, 0.5001, 0.54], ["O", 0.4266, 0.897, 0.3942], ["Dy", 0.4417, 0.2376, 0.4205], ["Dy", 0.1785, 0.4699, 0.1515], ["O", 0.7847, 0.1315, 0.9391], ["Dy", 0.4739, 0.9993, 0.6117], ["Dy", 0.684, 0.2258, 0.6034], ["O", 0.5699, 0.4078, 0.39], ["O", 0.6134, 0.397, 0.6666], ["Dy", 0.6684, 0.289, 0.0181], ["N", 0.531, 0.6294, 0.9088], ["Dy", 0.6648, 0.5117, 0.8245], ["Dy", 0.2526, 0.9484, 0.3094], ["N", 0.8346, 0.713, 0.0635], ["O", 0.7754, 0.4458, 0.9586], ["O", 0.8012, 0.3313, 0.1747], ["Dy", 0.9611, 0.4423, 0.3926], ["O", 0.8548, 0.9245, 0.7681], ["N", 0.8182, 0.8023, 0.4583], ["Dy", 0.2219, 0.4546, 0.6279], ["Dy", 0.1895, 0.292, 0.9007], ["Dy", 0.9727, 0.2484, 0.1118], ["N", 0.5351, 0.3836, 0.1319], ["O", 0.3783, 0.5763, 0.4297], ["N", 0.5542, 0.1404, 0.7187], ["N", 0.7735, 0.6454, 0.7356], ["O", 0.3427, 0.122, 0.538], ["Dy", 0.3988, 0.2355, 0.1255], ["O", 0.3425, 0.5786, 0.1265], ["Dy", 0.4385, 0.5126, 0.2673], ["N", 0.1052, 0.6284, 0.0727], ["Dy", 0.7652, 0.2127, 0.3337], ["O", 0.0578, 0.1022, 0.6886], ["Dy", 0.1899, 0.0249, 0.5844], ["Dy", 0.9, 0.5291, 0.0716], ["Dy", 0.452, 0.3004, 0.7452], ["Dy", 0.159, 0.0403, 0.0359], ["O", 0.2645, 0.7255, 0.8793], ["Dy", 0.5019, 0.9751, 0.2249], ["O", 0.8525, 0.0669, 0.4299], ["N", 0.3029, 0.4268, 0.8069], ["Dy", 0.9395, 0.5602, 0.685], ["Dy", 0.1744, 0.2326, 0.3359], ["Dy", 0.4553, 0.0129, 0.946], ["Dy", 0.9768, 0.0161, 0.295], ["O", 0.4981, 0.9087, 0.7892], ["O", 0.8494, 0.1078, 0.196], ["O", 0.8316, 0.1467, 0.6842], ["O", 0.196, 0.7982, 0.3994], ["O", 0.0508, 0.8717, 0.5899], ["N", 0.0532, 0.4073, 0.7291], ["N", 0.444, 0.8675, 0.0792], ["N", 0.3096, 0.1361, 0.9607], ["O", 0.0496, 0.1748, 0.955], ["O", 0.3638, 0.1135, 0.2755], ["Dy", 0.6805, 0.4637, 0.245], ["Dy", 0.3447, 0.7438, 0.4958], ["O", 0.6783, 0.9029, 0.2325], ["O", 0.0559, 0.3646, 0.2529], ["Dy", 0.7824, 0.7312, 0.2651], ["O", 0.3209, 0.3465, 0.2874], ["N", 0.6672, 0.9373, 0.6042], ["N", 0.0156, 0.6761, 0.8098], ["Dy", 0.8473, 0.7679, 0.8698], ["Dy", 0.4291, 0.475, 0.9775], ["Dy", 0.4323, 0.7328, 0.7824], ["O", 0.6892, 0.8861, 0.9437], ["O", 0.8427, 0.3207, 0.4765], ["Dy", 0.6785, 0.003, 0.7876], ["O", 0.5515, 0.3622, 0.8899], ["O", 0.3055, 0.8854, 0.6437], ["O", 0.9675, 0.8312, 0.2675], ["O", 0.1274, 0.0501, 0.4135], ["N", 0.6121, 0.145, 0.4295], ["O", 0.188, 0.8817, 0.1434], ["O", 0.283, 0.3647, 0.0445], ["Dy", 0.6022, 0.7389, 0.0537], ["Dy", 0.7344, 0.0118, 0.0762], ["O", 0.5107, 0.6844, 0.6095], ["N", 0.0981, 0.1269, 0.1934], ["Dy", 0.293, 0.7454, 0.0647], ["N", 0.612, 0.6362, 0.2277], ["Dy", 0.8893, 0.9708, 0.5943], ["O", 0.861, 0.5503, 0.2689], ["Dy", 0.0158, 0.7913, 0.0917], ["Dy", 0.6917, 0.9606, 0.4197], ["Dy", 0.9404, 0.076, 0.848], ["Dy", 0.1516, 0.7818, 0.7296], ["N", 0.5656, 0.1084, 0.084], ["O", 0.2426, 0.6466, 0.6415], ["O", 0.1035, 0.3261, 0.489], ["O", 0.0064, 0.5807, 0.5069], ["Dy", 0.0162, 0.7558, 0.4419], ["O", 0.0113, 0.9312, 0.9591], ["O", 0.0534, 0.4078, 0.0123], ["Dy", 0.6938, 0.7481, 0.5983], ["Dy", 0.1361, 0.5583, 0.8913], ["O", 0.3898, 0.3639, 0.5704]]}, "structure_after_r2scan": {"lattice_angstrom": [[11.7, -0.266, -0.062], [-0.266, 11.48, -0.111], [-0.062, -0.111, 11.751]], "sites_fractional": [["Dy", 0.9954, 0.2692, 0.6217], ["Dy", 0.5116, 0.4994, 0.5303], ["O", 0.4807, 0.8948, 0.427], ["Dy", 0.4415, 0.2304, 0.4181], ["Dy", 0.1736, 0.4624, 0.1414], ["O", 0.7937, 0.1355, 0.9475], ["Dy", 0.4757, 0.9939, 0.6162], ["Dy", 0.6924, 0.2203, 0.6098], ["O", 0.5653, 0.4053, 0.3813], ["O", 0.6104, 0.3927, 0.6565], ["Dy", 0.6636, 0.2883, 0.0087], ["N", 0.5295, 0.6217, 0.9029], ["Dy", 0.6605, 0.5113, 0.8172], ["Dy", 0.2199, 0.9691, 0.3], ["N", 0.8351, 0.7128, 0.0678], ["O", 0.7685, 0.4492, 0.9493], ["O", 0.7996, 0.339, 0.1597], ["Dy", 0.9635, 0.4533, 0.3939], ["O", 0.8559, 0.9274, 0.7703], ["N", 0.8234, 0.8136, 0.4577], ["Dy", 0.225, 0.4583, 0.6257], ["Dy", 0.1955, 0.2685, 0.8815], ["Dy", 0.9657, 0.2426, 0.1131], ["N", 0.5302, 0.3775, 0.1239], ["O", 0.3816, 0.5821, 0.4198], ["N", 0.5641, 0.1381, 0.7262], ["N", 0.7713, 0.6516, 0.7322], ["O", 0.3522, 0.1235, 0.549], ["Dy", 0.3931, 0.2303, 0.1244], ["O", 0.3407, 0.5703, 0.1169], ["Dy", 0.4382, 0.513, 0.2581], ["N", 0.1052, 0.6275, 0.0729], ["Dy", 0.7602, 0.2197, 0.3419], ["O", 0.0955, 0.1396, 0.7172], ["Dy", 0.1906, 0.0324, 0.595], ["Dy", 0.8921, 0.5217, 0.0747], ["Dy", 0.4531, 0.2935, 0.729], ["Dy", 0.1525, 0.0351, 0.0352], ["O", 0.264, 0.718, 0.8764], ["Dy", 0.4981, 0.9638, 0.2199], ["O", 0.8403, 0.0831, 0.4414], ["N", 0.3049, 0.4164, 0.7991], ["Dy", 0.9331, 0.5628, 0.6803], ["Dy", 0.1666, 0.2452, 0.342], ["Dy", 0.4539, 0.0033, 0.9445], ["Dy", 0.958, 0.0208, 0.3112], ["O", 0.5018, 0.8992, 0.7889], ["O", 0.8444, 0.1147, 0.2061], ["O", 0.8484, 0.1527, 0.688], ["O", 0.2048, 0.82, 0.4089], ["O", 0.0506, 0.8818, 0.6016], ["N", 0.0506, 0.4181, 0.729], ["N", 0.4506, 0.8561, 0.0724], ["N", 0.3075, 0.1207, 0.9536], ["O", 0.0525, 0.174, 0.9664], ["O", 0.3662, 0.0973, 0.2765], ["Dy", 0.6765, 0.46, 0.2412], ["Dy", 0.3534, 0.7508, 0.4943], ["O", 0.6793, 0.9052, 0.2335], ["O", 0.0517, 0.3621, 0.2543], ["Dy", 0.7822, 0.7343, 0.2633], ["O", 0.3214, 0.3376, 0.2805], ["N", 0.6757, 0.9392, 0.6109], ["N", 0.0164, 0.6735, 0.8074], ["Dy", 0.8564, 0.7718, 0.8731], ["Dy", 0.4231, 0.4642, 0.9663], ["Dy", 0.43, 0.7197, 0.7787], ["O", 0.6944, 0.88, 0.9475], ["O", 0.8455, 0.3339, 0.4785], ["Dy", 0.6789, 0.9961, 0.7942], ["O", 0.5464, 0.3564, 0.881], ["O", 0.3053, 0.8916, 0.6459], ["O", 0.9822, 0.8383, 0.2728], ["O", 0.1122, 0.0688, 0.4307], ["N", 0.6103, 0.1496, 0.4368], ["O", 0.1966, 0.8814, 0.1368], ["O", 0.2725, 0.3495, 0.0365], ["Dy", 0.6045, 0.7323, 0.047], ["Dy", 0.7319, 0.0131, 0.0795], ["O", 0.5118, 0.6812, 0.6093], ["N", 0.0968, 0.1121, 0.2039], ["Dy", 0.2899, 0.738, 0.0594], ["N", 0.6122, 0.6325, 0.2237], ["Dy", 0.8762, 0.9675, 0.592], ["O", 0.8582, 0.5535, 0.2738], ["Dy", 0.0172, 0.789, 0.0966], ["Dy", 0.6677, 0.959, 0.4235], ["Dy", 0.9426, 0.0831, 0.8462], ["Dy", 0.1586, 0.7793, 0.7294], ["N", 0.5628, 0.1008, 0.085], ["O", 0.2569, 0.65, 0.6411], ["O", 0.1073, 0.3462, 0.4897], ["O", 0.0088, 0.5947, 0.5114], ["Dy", 0.0197, 0.769, 0.448], ["O", 0.0085, 0.924, 0.9562], ["O", 0.037, 0.4074, 0.0148], ["Dy", 0.6929, 0.7473, 0.5948], ["Dy", 0.1233, 0.5458, 0.8868], ["O", 0.3847, 0.3657, 0.5602]]}, "run_times": ["r²SCAN and HSE06 on the channel's crystal in our DFT code (4 atoms): 11 s on 16 vCPUs (Intel Xeon).", "melt, quench and vibrations of the glass with PET-MAD, 6 runs (99 atoms): 1,450 to 2,124 s each on 4 vCPUs (AMD EPYC).", "r²SCAN relaxation of the glass in our DFT code, 6 runs (99 atoms): 302 to 860 s each on 16 vCPUs (Intel Xeon).", "levels of the glass in our DFT code, once with HSE06 and twice with dielectric-dependent PBE0, 6 runs (99 atoms): 347 to 723 s each on 16 vCPUs (Intel Xeon).", "melt and quench of the insulator on the channel with PET-MAD, 10 runs (282 atoms): 694 to 2,727 s each on 16 vCPUs (AMD EPYC, Intel Xeon).", "r²SCAN relaxation of the stack in our DFT code, 10 runs (372 atoms): 492 to 1,086 s each on 16 vCPUs (Intel Xeon)."]}